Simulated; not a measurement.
{"formula": "CoPtSb6", "space_group": "C2/m", "property": "Bader charges", "method": {"name": "r²SCAN+rVV10, with Bader's analysis of the density", "program": "our DFT code", "known_error": "In our tests on over 100 crystals, our DFT code's and VASP's mean charges of an element differed by 0.01 e in the median, and by about 0.3 e at most, in perchlorates, where our DFT code's match a calculation with all the electrons."}, "notes": ["Sites are numbered by element in the order of the structure's list, and are given only where an element's atoms differ by 0.05 e or more.", "A Bader charge is not an oxidation state: in a salt it's usually smaller, and in an alloy it also counts how the atoms share the space.", "Our own script averages the atoms' charges, and gives any maximum of the density on a bond between two like atoms of a non-metal or metalloid to those atoms.", "Electrons between the atoms, as in an electride, count as an atom's unless the density has a maximum there.", "The values leave out spin–orbit coupling.", "The remaining notes are on the crystal's structure and ground state.", "r²SCAN puts the magnetic metals Cr, Fe and Co too low in energy beside many of their compounds, so one that has been made can seem unstable, most of all where that element is among its competing phases.", "r²SCAN+rVV10 can give a metal moments that are too large, or that the real one lacks, and can choose the wrong order."], "structure": {"cell": {"a": 13.071, "b": 9.245, "c": 9.251, "beta": 134.93}, "sites": [["Co", "4e", 0.25, 0.25, 0], ["Pt", "4f", 0.25, 0.25, 0.5], ["Sb", "4i", 0.1501, 0, 0.3022], ["Sb", "4i", 0.1603, 0, 0.9899], ["Sb", "8j", 0.0091, 0.3385, 0.6644], ["Sb", "8j", 0.1612, 0.3444, 0.1522]], "relaxed_in": "r²SCAN+rVV10", "starting_structure": "a calculated one from the Alexandria database"}, "values": {"mean_charges_e": {"Co": -0.18, "Pt": -0.9, "Sb": 0.18}, "charges_of_unlike_sites_e": {"Sb1": 0.29, "Sb2": 0.07, "Sb3": 0.18, "Sb4": 0.18}, "mean_basin_volumes_Å3": {"Co": 13.7, "Pt": 23.3, "Sb": 26.6}}, "ground_state": {"method": "r²SCAN+rVV10", "program": "our DFT code", "energy_above_hull_meV_per_atom": 51, "magnetic_order": "ferromagnetic"}, "run_times": {"this_property": ["Our DFT code, r²SCAN+rVV10 single point with Bader charges (16 atoms, 6×6×6 k-mesh, spin-polarised): 88 s on 16 vCPUs (AMD EPYC)."]}}